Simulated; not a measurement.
{"formula": "Bi3GaS6", "space_group": "Cmc2_1", "property": "surface energy and band edges", "of": {"face": "(0 1 0)", "termination": "2 S, with S at 0.23 Å and 3 Bi at 1.02 Å beneath it as cut"}, "method": {"name": "r²SCAN+rVV10 on a slab, with HSE06 for the band edges that are marked so", "program": "dft", "known_error": "In our tests on ten faces, ionisation energies were on average 0.4 eV off in HSE06 and 0.8 in r²SCAN, and up to 1.1 and 1.7 too low (MgO), and seven faces' affinities 0.3 and 0.4 eV off on average, and up to 0.9 and 1.2; the surface energy is untested."}, "notes": ["The band edges are the crystal's own, and leave out the face's states in the gap.", "The slab is bare and stoichiometric. A learned potential (PET-OMat) chose its cut and starting positions, from which r²SCAN+rVV10 relaxed it, with its middle held. A reconstruction may have been missed.", "The remaining notes are on the crystal's structure and ground state.", "Without spin–orbit coupling, the gap in r²SCAN+rVV10 of a compound of Pb, Bi or Po can be far wider than the real one, as it is in PbTe and Bi₂Te₃.", "With spin–orbit coupling a gap in r²SCAN+rVV10 is usually too narrow, so it needn't be nearer the real one than the gap without."], "caution": "Some of these results are doubtful; see the notes after them.", "values": {"surface_energy_J_per_m2": 0.52, "ionisation_energy_eV": 6.39, "electron_affinity_eV": 4.67, "ionisation_energy_hse06_eV": 6.66, "electron_affinity_hse06_eV": 4.52, "gap_at_face_eV": 1.52, "filled_surface_states_above_valence_top_eV": 0.2, "tensile_surface_stress_averaged_over_directions_N_per_m": -0.4, "outer_atoms_move_out_from_slab_middle_A": {"S": 0.24}}, "structure": {"cell": {"a": 10.984, "b": 13.597, "c": 6.538}, "sites": [["Bi", "4a", 0, 0.1019, 0], ["Bi", "8b", 0.1861, 0.3959, 0.0706], ["Ga", "4a", 0, 0.3022, 0.6146], ["S", "4a", 0, 0.2798, 0.2744], ["S", "4a", 0, 0.4553, 0.7572], ["S", "8b", 0.1608, 0.028, 0.2877], ["S", "8b", 0.1639, 0.2353, 0.7826]], "relaxed_in": "r²SCAN+rVV10", "starting_structure": "a calculated one from the Alexandria database", "slab": {"atoms": 60, "thickness_A": 20.4, "surface_cell": {"a": 6.54, "b": 10.98, "gamma": 90.0}}}, "ground_state": {"method": "r²SCAN+rVV10", "program": "dft", "energy_above_hull_meV_per_atom": 34, "magnetic_order": "none"}, "notes_on_the_results": {"notes": ["The surface stress isn't converged with thickness: a thinner slab gives -0.2 N/m.", "The cut breaks 11.1 Bi–S (2.84 to 2.86 Å) bonds per nm², besides 5.6 Bi–S (3.12 Å) contacts, for the two new faces together.", "The values leave out spin–orbit coupling, which takes the crystal's gap from 1.72 to 1.21 eV, and can move both band edges.", "Another cut of this face gives 0.61 J/m²."]}, "run_times": {"this_property": ["The learned potential PET-OMat, first guess at the structure, which DFT may not use (20 atoms): 13 s on 4 vCPUs (AMD EPYC).", "The learned potential PET-OMat, screening and relaxations of candidate slabs, 4 runs (at most 128 atoms): from 2.0 min (1 face) to 10 min (13 faces) on 16 vCPUs (AMD EPYC), summing to 19 min.", "r²SCAN+rVV10 relaxation in a fixed cell, 11 runs (cell with vacuum): from 24 s (40 atoms, 6 k-points, 5 steps) to 2.6 min (100 atoms, 3 k-points, 16 steps) on 16 vCPUs (AMD EPYC), summing to 9.9 min.", "r²SCAN+rVV10 relaxation in a fixed cell (60 atoms, 3 k-points, cell with vacuum, 8 steps): 3.2 min on 4 vCPUs (Intel Xeon Platinum 8488C).", "r²SCAN+rVV10 single point, 18 runs: from 11 s (40 atoms, 4 k-points, cell with vacuum) to 2.5 min (60 atoms, 49 k-points, cell with vacuum) on 16 vCPUs (AMD EPYC), summing to 12 min.", "r²SCAN+rVV10 single point, 6 runs: from 21 s (20 atoms, 48 k-points) to 47 s (40 atoms, 4 k-points, cell with vacuum) on 4 vCPUs, summing to 3.5 min.", "r²SCAN+rVV10 single point with band energies, 6 runs (cell with vacuum): from 65 s (60 atoms, 8 k-points, bands at 14 k-points) to 3.7 min (100 atoms, 8 k-points, bands at 14 k-points) on 16 vCPUs (AMD EPYC), summing to 11 min.", "r²SCAN+rVV10 single point with band energies, 2 runs (20 atoms, bands at 1 k-point): 18 s (16 k-points) and 25 s (36 k-points) on 4 vCPUs (AMD EPYC).", "HSE06 single point with band energies (20 atoms, 36 k-points, bands at 6 k-points): 45 s on 32 vCPUs (AMD EPYC).", "HSE06 single point, 5 runs (cell with vacuum): from 56 s (40 atoms, 4 k-points) to 2.0 min (60 atoms, 2 k-points) on 16 vCPUs (AMD EPYC), summing to 6.3 min.", "Together these used 16 vCPU-hours.", "These runs were for 7 cuts of its faces together."]}}